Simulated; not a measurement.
{"formula": "K3TaPo2Se2", "space_group": "Fmm2", "property": "refractive index and optical absorption", "method": {"name": "r²SCAN+rVV10 by independent particles, moved to HSE06's gap, without excitons, local fields, phonons or spin–orbit coupling", "program": "dft", "known_error": "In our tests on 54 crystals with direct gaps over 1.2 eV, it missed the refractive index measured below the gap by 3% on average, while Abbe numbers were about a quarter too high, and absorption near the edge was often only half the measured."}, "notes": ["If p, d or f levels of Po form a band edge, spin–orbit coupling mixes them, which can brighten a weak or forbidden transition, though not one that parity forbids, and can shrink the spread between polarisations.", "The onsets share the error of HSE06's gap. We have no test against measurement on compounds of Po or At, and in our tests on 56 of Tl, Pb or Bi, HSE06 without spin–orbit coupling missed the measured gap by 0.5 eV on average, and was usually too wide.", "Coordinates of k are in the reciprocal axes of the conventional cell.", "The remaining notes are on the crystal's structure and ground state.", "Nearly all the compounds of Po from which the hull is built are copies of like elements' compounds, so a missing competing phase is likelier than usual.", "Without spin–orbit coupling, the gap in r²SCAN+rVV10 of a compound of Pb, Bi or Po can be far wider than the real one, as it is in PbTe and Bi₂Te₃.", "With spin–orbit coupling a gap in r²SCAN+rVV10 is usually too narrow, so it needn't be nearer the real one than the gap without."], "caution": "Some of these results are doubtful; see the notes after them.", "values": {"refractive_index_at_long_wavelengths": 2.34, "electronic_permittivity": 5.46, "refractive_index_at_589_nm": 2.74, "refractive_index_at_589_nm_by_polarisation": {"along a": 2.54, "along b": 3.02, "along c": 2.65}, "birefringence_at_long_wavelengths": 0.155, "birefringence_at_589_nm": 0.48, "abbe_number": null, "onset_of_direct_absorption_at_1_per_μm_eV": 1.96, "onset_above_band_gap_eV": 0.03, "onset_of_direct_absorption_at_10_per_μm_eV": 2.56, "direct_absorption_at_589_nm_per_μm": 2.7, "efficiency_of_an_ideal_solar_cell_0.5_μm_thick_by_direct_absorption_percent": 22.9}, "structure": {"cell": {"a": 11.049, "b": 12.301, "c": 8.581}, "sites": [["K", "4a", 0, 0, 0], ["K", "8b", 0.25, 0.25, 0.0915], ["Ta", "4a", 0, 0, 0.5222], ["Po", "8c", 0, 0.1841, 0.3432], ["Se", "8d", 0.1752, 0, 0.6829]], "relaxed_in": "r²SCAN+rVV10", "starting_structure": "a guess, made by putting other elements into another crystal's structure, with its cell estimated from like compounds, by learned potentials and a fit to DFT's volumes"}, "ground_state": {"method": "r²SCAN+rVV10", "program": "dft", "energy_above_hull_meV_per_atom": 38, "magnetic_order": "none"}, "notes_on_the_results": {"notes": ["Every transition is moved up by 0.40 eV, which makes the least direct gap 1.93 eV, as in HSE06. That is also its band gap.", "The transition across r²SCAN+rVV10's least direct gap, at the zone-boundary point k = (0, 0, 1), is weak: its Kane energy 2|p|²/m is 0.93 eV, as a mean over polarisations (0.00 along a, 2.8 along b and 0.00 along c). The first transition at that point whose mean Kane energy is 1 eV or more lies 0.64 eV higher.", "Some polarisation reaches 1 per μm at 1.93 eV, and at 2.36 eV all of them do, a spread of 0.43 eV. By axis, it is first reached at 2.28 eV along a, 1.93 eV along b and 2.36 eV along c.", "Up to 9 eV, the mean ε₂, smoothed by 0.1 eV, has 6 peaks, of which the lowest in energy and the most prominent are 4.8 at 3.1 eV, 6.2 at 3.9 eV, 6.1 at 4.7 eV and 6.9 at 6.6 eV.", "Light of 589 nm lies above the direct gap, so the index there is the real part of a complex one, which we haven't tested and which can change fast with the wavelength. The mean index rises by 0.2424 from 656 to 486 nm, for an Abbe number of 7.2, which doesn't count, since the crystal absorbs at or near those wavelengths.", "Sunlight (AM1.5G) offers 16.3 mA/cm² above the band gap of 1.93 eV, of which a film 500 nm thick on a mirror, with no reflection at its front, absorbs 15.3. With only the radiative loss of a perfect absorber with that gap, a film's efficiency would be 22.9%.", "Spin–orbit coupling, which is left out, narrows the least direct gap by 0.35 eV, and may move the onsets by as much. The absorption at 589 nm could then be much stronger. A solar cell's efficiency could be far from this one."]}, "run_times": {"this_property": ["HSE06 single point (8 atoms, 32 k-points): 29 s on 16 vCPUs (Intel Xeon).", "r²SCAN+rVV10 single point with independent-particle optics, 2 runs (8 atoms, 4×4×4 k-mesh): 70 s (1 k-point for the optics, 23 empty bands) and 6.4 min (55 empty bands, k·p interpolation between the k-points) on 4 vCPUs (Intel Xeon).", "Together these used 38 vCPU-minutes."]}}